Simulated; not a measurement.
{"formula": "VPd2Au2", "space_group": "I4/mmm", "property": "magnetic moments under pressure", "method": {"name": "r²SCAN, from cells of slightly less and more volume with the shape and atoms relaxed, at 0 K", "program": "dft", "known_error": "In our tests of r²SCAN on three strongly magnetic metals, the net moment's fall with pressure was within 12% of the measured one in two of them, but three times too small in YFe₂, and in 29 crystals whose d ln m/d ln V was 1 or more, another meta-GGA found no magnetic order in half, and typically differed by a factor of two in the rest."}, "notes": ["The values leave out spin–orbit coupling.", "The remaining notes are on the crystal's structure and ground state.", "r²SCAN can give a metal moments that are too large, or that the real one lacks, and can choose the wrong order."], "caution": "The crystal's structure or ground state is in some doubt; see the notes after the results.", "values": {"log_moment_slope_with_log_volume": 1.53, "hydrostatic_bulk_modulus_GPa": 161}, "structure": {"cell": {"a": 2.813, "c": 19.96}, "sites": [["V", "2a", 0, 0, 0], ["Pd", "4e", 0, 0, 0.4101], ["Au", "4e", 0, 0, 0.1954]], "relaxed_in": "r²SCAN", "starting_structure": "a calculated one from the Alexandria database"}, "ground_state": {"method": "r²SCAN", "program": "dft", "energy_above_hull_meV_per_atom": 27, "magnetic_order": "antiferromagnetic"}, "notes_on_the_results": {"notes": ["With 2% less and more volume (steps of 0.02 in ln V), and the shape and atoms relaxed, in the same magnetic order, the pressure changes by +3.39 and −3.04 GPa, which is a bulk modulus of 161 GPa. Each 1% of volume changes a by 0.32% and c by 0.35%.", "The integral of the spin density's size, which is 0.43 μB per atom, changes by −3.18% when squeezed and by +2.94% when stretched, so d ln m/d ln V is 1.53.", "The remaining notes are on the crystal's structure and ground state.", "In its magnetic order, a distortion strains the crystal by up to 0.6% and shifts atoms by up to 0.01 Å, which is averaged out in the structure that is given."]}, "run_times": {"this_property": ["r²SCAN relaxation in a fixed cell, 9 runs (10 atoms, 560 k-points, spin-polarised): from 23 s (1 step) to 45 s (2 steps) on 16 vCPUs (AMD EPYC), summing to 4.6 min."]}}